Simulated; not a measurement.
{"formula": "Ba3AsS", "space_group": "P2_1/m", "property": "relaxed structure and formation energy", "method": {"name": "r²SCAN+rVV10", "program": "dft", "known_error": "On compounds with a large volume per atom in our tests, it missed measured formation enthalpies by 0.06 eV per atom and volumes by 1.7% on average. Its competing phases and elements may have used any of our builds. Put on one zero, their energies agreed within 0.13 meV per atom in nine of ten, but about one magnetic run in fifty ended in another state."}, "notes": ["A learned potential took the relaxation's first steps, and DFT finished it. No distortion of lower symmetry was looked for, except any that an order of spins or orbitals brings, so the crystal may be unstable against one.", "The states at the Fermi level are averaged over about 0.1 eV.", "A label such as Ba1 counts that element's sites, in the structure's order.", "The formation energy is relative to bcc Ba, grey As and orthorhombic S₈.", "Our list of phases has no other structure of this formula, so none was compared."], "structure": {"cell": {"a": 9.475, "b": 4.456, "c": 9.526, "beta": 104.14}, "sites": [["Ba", "2e", 0.0774, 0.25, 0.3322], ["Ba", "2e", 0.2652, 0.25, 0.0146], ["Ba", "2e", 0.5949, 0.25, 0.3557], ["As", "2e", 0.6774, 0.25, 0.7194], ["S", "2e", 0.1676, 0.25, 0.672]], "relaxed_in": "r²SCAN+rVV10", "before_relaxation": {"source": "a calculated one from the Alexandria database", "space_group": "P2_1/m", "cell": {"a": 9.534, "b": 4.514, "c": 9.659, "beta": 104}, "sites": [["Ba", "2e", 0.0778, 0.25, 0.3341], ["Ba", "2e", 0.266, 0.25, 0.0116], ["Ba", "2e", 0.5951, 0.25, 0.3569], ["As", "2e", 0.6778, 0.25, 0.7231], ["S", "2e", 0.1678, 0.25, 0.6714]]}}, "values": {"formation_energy_eV_per_atom": -1.603, "energy_above_hull_meV_per_atom": 70, "cohesive_energy_eV_per_atom": 4.17, "band_gap_eV": 0.0, "states_at_fermi_level_per_eV_per_atom": 0.18, "unenhanced_sommerfeld_coefficient_mJ_per_K2_per_mol_of_atoms": 0.43, "density_g_per_cm3": 4.42, "volume_Å3_per_atom": 39.0, "magnetic_order": "ferrimagnetic", "kind_of_order_is_decided_in_this_method": true, "net_moment_μB_per_formula_unit": 0.01, "dimensions_of_bonding": 3, "is_polar": false, "nearest_neighbours_Å": {"Ba–S": 3.14, "Ba–As": 3.32}, "neighbours": {"Ba1": "3 S (1 at 3.14 and 2 at 3.21 Å) and 2 As at 3.34 Å [BaS₃As₂ square pyramid]", "Ba2": "1 S at 3.17 Å and 2 As at 3.32 Å [BaSAs₂, flat, with angles of 84 and 138°]", "Ba3": "2 S at 3.22 Å and 3 As (2 at 3.35 and 1 at 3.36 Å) [BaS₂As₃ square pyramid]", "As": "7 Ba at 3.32 to 3.36 Å", "S": "6 Ba at 3.14 to 3.22 Å"}, "shortest_distances_of_other_pairs_Å": {"Ba–Ba": 3.87}, "lowest_mixture_of_other_formulas": [{"formula": "Ba4As2S", "space_group": "I-42d", "share_of_atoms": 0.7, "formation_energy_eV_per_atom": -1.691, "structure_is_by_analogy": true}, {"formula": "BaS", "space_group": "Fm-3m", "share_of_atoms": 0.2, "formation_energy_eV_per_atom": -2.448, "structure_is_from": "the Materials Project"}, {"formula": "Ba", "share_of_atoms": 0.1}], "energy_above_that_mixture_meV_per_atom": 70}, "notes_on_the_results": {"notes": ["The hull is built from a list of measured and predicted phases of these elements, in the same method. Most of those were relaxed by a learned potential and then loosely by DFT, which in a few left the potential's cell as it was. Unlike the crystal, the competing phases and elements weren't searched for opposed orders of spins that no one atom holds, which could lower some of them.", "Through its 2 As and 3 S, Ba1 shares edges with 9 Ba, and corners with 9 Ba (Ba–S/As–Ba 92 to 179°). Through its 2 As and 1 S, Ba2 shares edges with 2 Ba, and corners with 13 Ba (Ba–As/S–Ba 84 to 179°). Through its 3 As and 2 S, Ba3 shares edges with 9 Ba, and corners with 10 Ba (Ba–S/As–Ba 93 to 175°).", "The relaxed crystal is itself among the listed phases, one from Alexandria.", "Each spin is spread over several atoms or lies between them. The spin density's absolute value adds up to 0.72 μB per formula unit, and the moments within atomic spheres, without their signs, to 0.04. The state that counts as parallel spins has a net moment of 0.87 μB per formula unit. DFT often gives a metal weak moments that the real one lacks, so this one's may not be real.", "It has no gap, as the valence and conduction bands overlap, by at least 0.35 eV.", "Another opposed order of its spins, which wasn't relaxed, may lie as low, and would have somewhat different moments and bands."]}, "run_times": {"relaxation_and_ground_state": ["The learned potential PET-MAD, first guess at the structure, which DFT may not use (10 atoms): 15 s on 4 vCPUs (Intel Xeon).", "r²SCAN+rVV10 single point, 30 runs: from 18 s (10 atoms, 80 k-points, light settings) to 4.7 min (10 atoms, 252 k-points, spin-polarised) on 4 vCPUs, summing to 31 min.", "r²SCAN+rVV10 single point, 8 runs (spin-polarised, light settings): from 10 s to 23 s (both of those: 10 atoms, 80 k-points) on 16 vCPUs (AMD EPYC), summing to 2.0 min.", "r²SCAN+rVV10 relaxation, 5 runs (10 atoms): from 20 s (100 k-points, 6 steps) to 47 s (252 k-points, spin-polarised, 2 steps) on 16 vCPUs, summing to 2.9 min.", "r²SCAN+rVV10 single point with band energies (10 atoms, 252 k-points, bands at 186 k-points, spin-polarised): 84 s on 16 vCPUs (Intel Xeon).", "r²SCAN+rVV10 single point with band energies (10 atoms, 252 k-points, bands at 45 k-points, spin-polarised): 2.2 min on 4 vCPUs (Intel Xeon).", "Together these used 3.9 vCPU-hours."]}}